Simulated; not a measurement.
{"formula": "HgIn2Te4", "space_group": "I-4", "property": "second-order optical susceptibility", "method": {"name": "r²SCAN perturbation theory to third order, for the electrons at low frequency with the ions held, on the structure from r²SCAN+rVV10", "program": "The DFT code, with our own scripts for the figures over directions", "known_error": "In our tests on CdTe, ZnGeP₂, GaAs and ZnO, whose gaps in r²SCAN are under 1.5 eV, the largest entries were 1.2, 1.2, 1.35 and 3.2 times those measured with infrared light (ZnO's by Zu et al., arXiv:2304.14532), and a smaller entry was far rougher."}, "notes": ["The response has local fields but no excitons, and keeps r²SCAN's own gap, which is about 1.0 eV on its k-mesh, though a mesh can miss the band edges.", "d is half of χ⁽²⁾, in Voigt's notation with x, y and z along a, b and c. Symmetry, and Kleinman's at low frequency, gives the entries that aren't listed, and all change sign in the inverted crystal.", "A powder's d is Kurtz and Perry's root mean square over orientations, which ignores phase matching. The largest d is a size, without its sign.", "The tests that give the known error had no compound of Hg.", "The values leave out spin–orbit coupling.", "The remaining notes are on the crystal's structure and ground state.", "Without spin–orbit coupling, a narrow gap in r²SCAN+rVV10 of a compound of Sb, Te, Hg or Tl can be too wide as well as too narrow.", "With spin–orbit coupling a gap in r²SCAN+rVV10 is usually too narrow, so it needn't be nearer the real one than the gap without."], "structure": {"cell": {"a": 6.284, "c": 12.457}, "sites": [["Hg", "2a", 0, 0, 0], ["In", "2b", 0, 0, 0.5], ["In", "2c", 0, 0.5, 0.25], ["Te", "8g", 0.2221, 0.2732, 0.6383]], "relaxed_in": "r²SCAN+rVV10", "starting_structure": "a measured one from the Crystallography Open Database"}, "values": {"powder_d_pm_per_V": 123, "largest_d_with_pump_and_harmonic_polarised_alike_pm_per_V": 168, "light_polarised_for_that_d": "at θ = 55° from z and φ = −41° from x", "d_pm_per_V": {"d14": 144, "d31": -20.6}, "refractive_indices_for_light_polarised": {"across c": 3.127, "along c": 3.096}, "miller_ratio_pm_per_V": 0.186}, "ground_state": {"method": "r²SCAN+rVV10", "program": "dft", "energy_above_hull_meV_per_atom": 0, "magnetic_order": "none"}, "notes_on_the_results": {"notes": ["Miller's ratio is the powder's d over the cube of the mean linear susceptibility. The run bounds its own numerical error at 0.01 pm/V in an entry of d."]}, "run_times": {"this_property": ["r²SCAN DFPT Raman tensors and χ⁽²⁾ with their ground state (7 atoms, 4×4×4 k-mesh, 10×10×10 k-mesh for the density and further k-points of its own for the field's response): 11 min on 16 vCPUs (AMD EPYC)."]}}